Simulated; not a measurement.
{"property": "capture of carriers at a defect's level", "host": "α-quartz SiO₂", "formula": "SiO2", "space_group": "P3_221", "defect": "As on a site of Si next to Ge on a site of Si", "symbol": "As_Si–Ge_Si", "level": "(+1/0)", "series": ["Capture at the levels of As_Si–Ge_Si in α-quartz SiO₂", "Capture at the (+1/0) level of As_Si in α-quartz SiO₂, alone and with a neighbouring defect", "Capture at the (+1/0) level of Ge_Si in α-quartz SiO₂, alone and with a neighbouring defect"], "method": "Every value is calculated by DFT, and not measured, in our plane-wave PAW DFT code. Each is under its method's name: the screened hybrid HSE06; DD-r²SCAN, which is r²SCAN with a share of 1/ε∞ = 0.417 of unscreened exact exchange; the middle-range hybrid HISS; or plain r²SCAN, whose gap is too narrow. The cell has 144 sites, on r²SCAN's lattice, with one mean-value k-point and smooth cutoffs centred on 510 eV (HSE06 and HISS) and 540 eV (DD-r²SCAN and r²SCAN). Each charge's start came from a search of many sites, shapes and spins in r²SCAN and HSE06, on an earlier build. HSE06 relaxed those starts. To find two states that a downhill path joins, one charge's structure is then given the other charge and relaxed. Each method relaxed both states at those spins, and followed each along the line through the minima, with closed shells kept unpolarised. Lower electronic states were searched for at both minima's structures, and not at the other points. The points take a looser SCF tolerance than the default, which moved a test's energy by under 0.2 meV. Where the carrier leaves its orbital on the defect, the difference of the two curves is extended as a straight line. Levels have Kumagai and Oba's correction (Phys. Rev. B 89, 195205), and count from that method's own band edges. The ions beyond the cell are added, as a second vibration that a point charge displaces, to the relaxation energies, Huang–Rhys factors, light, barriers and cross-sections. Cross-sections follow Alkauskas, Yan and Van de Walle (Phys. Rev. B 90, 075202), on each method's anharmonic curves. All take HSE06's electron–phonon coupling with the bands within 26 meV of the edge, uncorrected for the cell's charge, and a point charge's Sommerfeld factor at HSE06's harmonic mean mass. That analysis is by our own code. There is no spin–orbit coupling, dispersion term, vibrational entropy or narrowing of the gap by vibrations.", "lab_check": {"result": "This kind missed most of the marks that were set before it was compared with measurements. Only its levels passed. The figures are HSE06's, mostly for Si, Ge and GaN, and no gate oxide or silicon nitride was checked.", "levels": "Passed in HSE06 and DD-r²SCAN, and missed in the other two. 55 of 57 were found, and missed by 0.13 eV on average (10% of the gap), and by up to 0.67. DD-r²SCAN's missed by 0.13, HISS's by 0.18 and r²SCAN's by 0.28. Differences within a host missed by 0.14 eV, which is 90% of their mean size, though those over 0.2 eV had the right sign in 93% of pairs. The only three in oxides (Ga₂O₃ and ZnO) were all about 0.4 eV too shallow (34 to 71% of their depth). HSE06's gaps of GaN and AlN are 8% too narrow, and the other hybrids' 5 to 16% too wide. Oxides' gaps may be further off.", "relaxation_energies": "Missed. 20 were too large by 0.17 eV on average (53% of the measured mean), as an offset and not a factor, and the other hybrids' were larger still. In GaN about 0.07 eV of that comes from how the measured ones are defined. Changes within a host were good to 28%, and those over 0.1 eV had the right sign in 96% of pairs. Ten phonon energies were 37% too low, largely as they leave out the ions beyond the cell.", "light": "Missed. All 16 energies were too low, by 0.45 eV on average (17%; DD-r²SCAN's missed by 12% and HISS's by 11%) and by up to 1.3 in ZnO, though changes over 0.2 eV within a host all had the right sign. Ten widths in GaN were within 11% on average, but their order was unreliable.", "cross_sections": "Missed badly. 30 of 44 got a value. The 16 that release under three times their relaxation energy were off by a median factor of 10, and by up to 10⁵. The other 14 were off by a median factor of about 6,000, and by up to 10¹⁰ or more, nearly all too low, as were all 7 at attractive centres.", "barriers": "Missed. The cross-sections' own had a value for only 11, which missed by 0.02 eV on average, or as much as their size. Of the 16 classical barriers on the curves, 8 were under 0.1 eV, and the rest were 0.12 to 2.3 eV. So a high barrier or a small cross-section here doesn't show that the real capture is slow."}, "known_error": "A random sample, of 69 levels of 25 defects, was repeated in HSE06 in a cell about twice as large, at one k-point. In gaps over 2 eV the levels moved by 0.3% of the gap on average, the relaxation energies by 1.5% of their mean and the barriers by 5% of theirs. In narrower gaps those were 1.3%, 7% and 27%, the last mostly in a few cases. Cross-sections typically moved under twofold, but at worst by over 10⁵ (in Ge). By the later, fuller set of those repeats, about one in nine distances between the minima, and one in seven Huang–Rhys factors, moved by 10% or more. Searching 26 crossings in all coordinates changed their barriers by about 20% of their mean, and lowered 5 by over 0.1 eV. In a small cell, VASP's HSE06 repeated 172 sums of the two relaxation energies to 0.3% of their mean in the wider gaps, and to 0.5% in the narrower. In one more it ended in another electronic state, and was 55% higher. A barrier that rests on an extended curve is rough. Searching 61 defects again, with three times the random moves, found a lower state at 7 of their 183 stable charges (4%).", "definitions": "Q is the mass-weighted distance along the straight line from the higher charge's minimum (x = 0) to the lower's (x = 1). A charge's relaxation energy is its energy at the other's structure above its own minimum. Its phonon energy is from the cell's curvature along Q about that minimum, and its Huang–Rhys factor counts the phonons in its relaxation. A barrier on the curves is the least classical energy at which the two states meet, with the carrier at its band's edge. Tunnelling or a crossing off the line can make a real activation energy far lower, and a repulsive centre's field adds to it. Marcus's is (released − λ)²/4λ, for the mean relaxation energy λ, where the two are within twofold. A capture is inverted if it releases more than the final charge's relaxation energy. Light's energies are vertical ones, between the level and that band's edge. They're given where they lie in the gap and both charges keep the carrier on the defect, and don't show that it glows. A width is at half height, for a Gaussian. It takes one vibration along the line for all those in the cell, and so is narrower than they would give wherever soft and stiff ones both take part. A cross-section is for direct capture by many phonons alone, into one final structure, and is the coefficient over √(3kT/m), with the density-of-states mass. It leaves out capture through excited or hydrogen-like states, other vibrations, Auger capture and light, so a real one can be far larger. The carrier is taken to be in its band, though many oxides trap holes by themselves. A host's atom between the sites, with an empty site beside it, has sometimes just swung aside by about 1 Å, with its bonds whole. A small v is a vacancy.", "notes_with_values_in_HSE06_unless_they_name_another_method": ["Some of these results are doubtful; see the notes after them."], "band_gap_eV": {"HSE06": 7.82, "DD-r²SCAN": 10.58, "HISS": 8.97, "r²SCAN": 6.61}, "level_above_valence_band_eV": {"HSE06": 4.46, "DD-r²SCAN": 6.3, "HISS": 5.35, "r²SCAN": 3.41}, "distance_between_the_minima_u½Å": {"HSE06": 5.14, "DD-r²SCAN": 5.34, "HISS": 5.32, "r²SCAN": 5.12}, "longest_move_of_an_atom_Å": {"HSE06": 0.66, "DD-r²SCAN": 0.68, "HISS": 0.66, "r²SCAN": 0.66}, "part_of_each_relaxation_energy_from_ions_beyond_the_cell_eV": 0.33, "states": [{"charge": 1, "net_spin_μB": 0, "structure_in_HSE06": "One Ge lies on a 4-fold site of Si, with 4 O at 1.71 to 1.79 Å. One As lies on a 4-fold site of Si, with 4 O at 1.66 to 1.67 Å. Those two atoms are 3.19 Å apart.", "relaxation_energy_eV": {"HSE06": 2.81, "DD-r²SCAN": 3.16, "HISS": 3.1, "r²SCAN": 2.61}, "phonon_energy_meV": {"HSE06": 30, "DD-r²SCAN": 31, "HISS": 31, "r²SCAN": 30}, "Huang_Rhys_factor": {"HSE06": 84.0, "DD-r²SCAN": 93.0, "HISS": 92.0, "r²SCAN": 79.0}}, {"charge": 0, "net_spin_μB": 1, "structure_in_HSE06": "One Ge lies on a 4-fold site of Si, with 4 O at 1.71 to 1.75 Å. One As lies on a 4-fold site of Si, with 4 O at 1.72 to 1.86 Å. Those two atoms are 3.00 Å apart.", "relaxation_energy_eV": {"HSE06": 2.22, "DD-r²SCAN": 2.72, "HISS": 2.58, "r²SCAN": 2.12}, "phonon_energy_meV": {"HSE06": 34, "DD-r²SCAN": 36, "HISS": 35, "r²SCAN": 33}, "Huang_Rhys_factor": {"HSE06": 58.0, "DD-r²SCAN": 70.0, "HISS": 67.0, "r²SCAN": 56.0}}], "electron_capture": {"reaction": "As_Si–Ge_Si(+1) + e⁻ → As_Si–Ge_Si(0)", "centre": "attractive", "energy_released_eV": {"HSE06": 3.36, "DD-r²SCAN": 4.28, "HISS": 3.62, "r²SCAN": 3.2}, "barrier_on_the_curves_eV": {"HSE06": "not found, as the level stops moving", "DD-r²SCAN": "not found, as the level stops moving", "HISS": "not found, as the level stops moving", "r²SCAN": "not found, as the level stops moving"}, "Marcus's_barrier_eV": {"HSE06": 0.07, "DD-r²SCAN": 0.15, "HISS": 0.05, "r²SCAN": 0.07}, "emitted_light_eV": {"HSE06": 1.14, "DD-r²SCAN": 1.56, "HISS": 1.04, "r²SCAN": 1.08}, "its_width_at_0_K_eV": {"r²SCAN": 0.5}, "absorbed_light_that_frees_the_carrier_eV": {"HSE06": 6.17, "DD-r²SCAN": 7.44, "HISS": 6.72, "r²SCAN": 5.8}, "no_cross_section": "The curves give none."}, "hole_capture": {"reaction": "As_Si–Ge_Si(0) + h⁺ → As_Si–Ge_Si(+1)", "centre": "neutral", "energy_released_eV": {"HSE06": 4.46, "DD-r²SCAN": 6.3, "HISS": 5.35, "r²SCAN": 3.41}, "Marcus's_barrier_eV": {"HSE06": 0.38, "DD-r²SCAN": 0.96, "HISS": 0.56, "r²SCAN": 0.12}, "emitted_light_eV": {"HSE06": 1.65, "DD-r²SCAN": 3.14, "HISS": 2.26, "r²SCAN": 0.8}, "its_width_at_0_K_eV": {"HSE06": 0.72, "DD-r²SCAN": 0.76, "HISS": 0.75}, "absorbed_light_that_frees_the_carrier_eV": {"HSE06": 6.68, "DD-r²SCAN": 9.02, "HISS": 7.93, "r²SCAN": 5.53}, "doubts_on_the_cross_section": "With the coupling at As_Si–Ge_Si(0) instead, HSE06 gives 1.6e-20 cm².", "direct_multiphonon_cross_section_at_300_K_cm²": {"HSE06": 2.3e-19, "DD-r²SCAN": "under 1e-24", "HISS": 6.3e-22, "r²SCAN": 1.6e-16}, "in_HSE06": {"coupling_eV_per_u½Å": 0.0048, "coupling_taken_at": "As_Si–Ge_Si(+1)", "Sommerfeld_factor_at_300_K": 1.0, "coefficient_at_300_K_cm³_per_s": 1.3e-12, "cross_section_cm²": {"150 K": 8.1e-20, "450 K": 7.2e-19}, "its_activation_energy_near_300_K_eV": 0.06}}, "agreement_between_methods": {"the_level_lies": {"in the gap's upper half": "HSE06, DD-r²SCAN, HISS and r²SCAN"}, "the_electron's_capture_is": {"inverted": "HSE06, DD-r²SCAN, HISS and r²SCAN"}, "the_hole's_capture_is": {"inverted": "HSE06, DD-r²SCAN, HISS and r²SCAN"}, "range_of_λ_among_the_hybrids_as_percent_of_its_mean": 16}, "atoms_in_HSE06": {"orbital_that_takes_the_carrier": "By Löwdin's projections at x = 0.5 and one k-point, which can make like atoms differ, it has 42% on As1 (mostly s), 20% on O3 (mostly p) and 15% on O1 (mostly p), and 1% on the half of the atoms that is furthest from the defect.", "bonds_and_near_distances_that_change_most_Å_from_+1_to_0": ["O1–O3 2.77 → 3.58", "O3–As1 1.668 → 1.861", "O1–As1 1.664 → 1.813", "O4–As1 1.670 → 1.731", "O2–As1 1.665 → 1.725", "Si2–O4 1.670 → 1.620", "Si1–O2 1.677 → 1.629"], "columns": "atom | place at x = 0, in Å from the defect's middle | move to x = 1, in Å | moments at x = 0 and 1, in μB | Bader charges likewise", "nearest_atoms": ["Ge1 | 0.52 1.18 0.93 | -0.14 -0.02 0.03 | 0.00 0.02 | 2.64 2.60", "As1 | -0.52 -1.18 -0.93 | 0.21 0.09 0.02 | 0.00 0.35 | 3.06 2.37", "O1 | 1.02 -1.40 -1.51 | -0.10 -0.43 -0.49 | 0.00 0.23 | -1.41 -1.39", "O2 | -1.05 -2.65 -0.35 | 0.01 0.09 -0.04 | 0.00 0.03 | -1.40 -1.46", "O3 | -0.57 -0.10 0.34 | -0.27 0.11 0.17 | 0.00 0.28 | -1.25 -1.17", "O4 | -1.49 -0.62 -2.17 | 0.03 0.06 0.07 | 0.00 0.03 | -1.41 -1.47", "O5 | -0.55 2.36 1.53 | 0.05 0.16 -0.02 | 0.00 0.00 | -1.47 -1.50", "O6 | 1.51 0.52 2.16 | -0.07 0.01 0.01 | 0.00 0.00 | -1.48 -1.50", "O7 | 1.45 1.69 -0.42 | -0.06 -0.02 0.06 | 0.00 0.01 | -1.48 -1.50", "Si1 | -2.01 -3.20 0.91 | 0.08 0.07 -0.06 | 0.00 0.00 | 3.35 3.35", "Si2 | -3.02 -0.91 -2.77 | 0.10 0.04 0.07 | 0.00 0.01 | 3.35 3.35", "O8 | 2.05 -2.00 -3.85 | 0.23 0.14 -0.30 | 0.00 0.01 | -1.67 -1.67"]}, "curves_in_HSE06": {"columns": "x | Q in u½Å | the cell's energy in eV above its own minimum, of As_Si–Ge_Si(+1) | of As_Si–Ge_Si(0). Brackets mark a point that the curve leaves out, as one charge's electrons are changing their state there or before it, and a dash one that wasn't obtained.", "points": ["-0.83 | -4.25 | 2.627 | 4.417", "-0.63 | -3.24 | 1.426 | 3.372", "-0.43 | -2.22 | 0.627 | 2.668", "-0.23 | -1.17 | 0.161 | 2.211", "0.00 | 0.00 | 0.000 | 1.886", "0.17 | 0.86 | 0.077 | 1.630", "0.33 | 1.71 | 0.298 | 1.260", "0.50 | 2.57 | 0.652 | 0.808", "0.67 | 3.43 | 1.135 | 0.389", "0.83 | 4.28 | 1.743 | 0.102", "1.00 | 5.14 | 2.474 | 0.000", "1.20 | 6.15 | 3.479 | 0.145", "1.40 | 7.20 | 4.649 | 0.592", "1.62 | 8.34 | 6.012 | 1.380", "1.87 | 9.61 | (7.597) | 2.568"]}, "host_crystal": {"primitive_cell_Å": ["4.9192 0.0000 0.0000", "-2.4596 4.2602 0.0000", "0.0000 0.0000 5.4160"], "supercell_matrix": [[-2, 1, 0], [-2, -3, 0], [2, 1, 2]], "nearest_image_Å": 13, "means_over_directions_in_r²SCAN": {"optical_permittivity": 2.4, "static_permittivity": 4.5, "mean_longitudinal_optical_phonon_meV": 124}, "masses_of_one_band_and_valley_in_HSE06": {"electron": {"density_of_states": 0.49, "harmonic_mean": 0.49}, "hole": {"density_of_states": 4.2, "harmonic_mean": 3.0}}}, "notes_on_the_results": {"notes_with_values_in_HSE06_unless_they_name_another_method": ["As_Si–Ge_Si(0) is never the lowest charge (a negative U), by at least 0.06 eV: +1 and -1 are equal at 4.40 eV from the valence band's edge.", "In HSE06, DD-r²SCAN, HISS and r²SCAN the level stops moving along the line before it reaches the conduction band. An excited state, which an extended curve may follow, or other motions could still take it there, so this doesn't show that electrons are captured slowly.", "In HSE06, DD-r²SCAN, HISS and r²SCAN an atom moves by over 0.6 Å, so one straight vibration describes the change only roughly.", "A level that involves a strongly relaxed state can depend on the cell. "]}, "run_times": ["HSE06 relaxation and search for lower electronic states in our DFT code, 3 runs (144 atoms): 22 to 28 s each on one H100.", "HSE06 in our DFT code: both charges' relaxations, the points of both curves, and the searches for lower electronic states (144 atoms): 160 s on one H100.", "HSE06 relaxation of the perfect supercell, and band edges in the primitive cell, in our DFT code (144 atoms): 15 s on one H200.", "HSE06 electron–phonon couplings with the band edges in our DFT code (144 atoms): 111 s on one H100.", "DD-r²SCAN in our DFT code: both charges' relaxations, the points of both curves, and the searches for lower electronic states (144 atoms): 250 s on one H100.", "DD-r²SCAN relaxation of the perfect supercell, and band edges in the primitive cell, in our DFT code (144 atoms): 14 s on one H200.", "HISS in our DFT code: both charges' relaxations, the points of both curves, and the searches for lower electronic states (144 atoms): 213 s on one H100.", "HISS relaxation of the perfect supercell, and band edges in the primitive cell, in our DFT code (144 atoms): 24 s on one H200.", "r²SCAN in our DFT code: both charges' relaxations, the points of both curves, and the searches for lower electronic states (144 atoms): 611 s on 32 vCPUs (AMD EPYC 9755).", "r²SCAN relaxation of the perfect supercell, and band edges in the primitive cell, in our DFT code (144 atoms): 10 s on 32 vCPUs (AMD EPYC)."]}